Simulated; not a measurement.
{"formula": "Lu0.125Bi0.875VO4", "space_group": "I4_1/amd", "property": "random alloy", "of": {"alloy": "Lu1-xBixVO4", "x": 0.875}, "method": {"name": "r²SCAN on a special quasirandom cell of 96 atoms, at 0 K and without the entropy of mixing; the gap is HSE06's without spin–orbit coupling, self-consistent on one k-point, plus what a dense mesh adds in the end members, and with degenerate band edges averaged", "program": "The DFT code, and icet 4.0 for the arrangement", "known_error": "In our tests on 25 oxides of early transition metals to which it gave 2 to 4 eV, HSE06 missed the measured gap, mostly an edge of absorption, by 0.4 eV on average, and was usually too wide."}, "notes": ["In our tests two codes' mixing energies differed by up to 1.3 meV per atom, which here would be 0.07 eV in the interaction parameter.", "The cell holds only 2 Lu atoms, so it is a rough stand-in for a random alloy, above all for the bowing.", "The distances are means over each shared site's 8 nearest atoms.", "The formation energy is relative to rhombohedral Bi, hcp Lu (ferromagnetic in r²SCAN, unlike the real metal; the moments lower that metal by about 25 meV per Lu atom), bcc V and O₂ molecules.", "Coordinates of k are in the reciprocal axes of the conventional cell."], "structure": {"origin_choice": 2, "cell": {"a": 7.268, "c": 6.414}, "sites": [[{"Lu": 0.125, "Bi": 0.875}, "4a", 0, 0.75, 0.125], ["V", "4b", 0, 0.25, 0.375], ["O", "16h", 0, 0.0683, 0.2051]], "relaxed_in": "r²SCAN", "starting_structure": "one between the relaxed LuVO4 and BiVO4, both begun in the structure of LuVO4, which is a measured one from the Crystallography Open Database"}, "values": {"band_gap_eV": 3.88, "band_gap_with_spin_orbit_eV": 3.68, "gap_type": "direct", "valence_top_at": "near k = (0, 0, 0.67)", "conduction_bottom_at": "near k = (0, 0, 0.67)", "gaps_to_the_conduction_edge_at_other_points_eV": {"Γ": 4.21}, "bowing_at_this_x_eV": 0.93, "end_members_gaps_in_this_structure_eV": {"LuVO4": 4.48, "BiVO4": 3.75}, "mixing_energy_meV_per_atom": 2.8, "interaction_parameter_eV_per_shared_site": 0.155, "formation_energy_eV_per_atom": -2.254, "density_g_per_cm3": 6.27, "volume_Å3_per_atom": 14.12, "volume_above_vegards_law_percent": 0.0, "mean_nearest_neighbour_distances_Å": {"Lu–O": 2.35, "Bi–O": 2.44}}, "ground_state": {"method": "r²SCAN", "program": "dft", "energy_above_hull_meV_per_atom": 3}, "notes_on_the_results": {"notes": ["The gap with spin–orbit coupling is HSE06's, less the 0.20 eV that the coupling takes from r²SCAN's gap in this cell.", "The bowing is of the gap near k = (0, 0, 0.67), which is 5.64 eV in LuVO4 and 3.75 in BiVO4.", "The structure is the supercell's average, in LuVO4's symmetry, and the atoms lie up to 0.10 Å from its sites. A learned potential took the relaxation's first steps, and DFT finished it."]}, "run_times": {"this_property": ["r²SCAN single point, 2 runs (12 atoms): 7 s (4×4×4 k-mesh, spin-polarised) and 7 s (256 k-points) on 4 vCPUs.", "r²SCAN relaxation (12 atoms, 4×4×4 k-mesh, 5 steps): 8 s on 4 vCPUs (AMD EPYC 9R45).", "r²SCAN single point with band energies, 2 runs (12 atoms, 4×4×4 k-mesh): 4 s (bands at 4 k-points) and 6 s (bands at 60 k-points) on 4 vCPUs (AMD EPYC).", "The learned potential PET-OMat, first guess at the structure, which DFT may not use (12 atoms): 10 s on 4 vCPUs (AMD EPYC).", "r²SCAN single point, 5 runs (12 atoms): from 6 s (4×4×4 k-mesh) to 9 s (6×6×6 k-mesh) on 4 vCPUs (AMD EPYC), summing to 38 s.", "r²SCAN relaxation, 3 runs (12 atoms): from 8 s (32 k-points, 2 steps) to 11 s (45 k-points, 7 steps) on 4 vCPUs (AMD EPYC), summing to 29 s.", "r²SCAN relaxation (96 atoms, 2×2×2 k-mesh, 5 steps): 79 s on 16 vCPUs (AMD EPYC).", "r²SCAN single point with band energies, 5 runs (12 atoms): from 5 s (2×2×2 k-mesh, bands at 2 k-points) to 11 s (4×4×4 k-mesh, bands at 61 k-points) on 4 vCPUs (AMD EPYC), summing to 40 s.", "r²SCAN single point with band energies (96 atoms, 1 k-point, bands at 2 k-points): 19 s on 16 vCPUs (AMD EPYC).", "The learned potential PET-MAD, relaxations of the shaken end members, with the choice of their supercell (96 atoms): 59 s on 4 vCPUs (AMD EPYC).", "HSE06 single point with band energies, 4 runs (12 atoms, bands at 2 k-points): from 11 s (32 k-points) to 14 s (2×2×2 k-mesh) on 16 vCPUs (AMD EPYC), summing to 52 s.", "icet and the learned potential PET-MAD, search for a special quasirandom structure, and its relaxation to start DFT from (96 atoms): 34 s on 4 vCPUs (AMD EPYC).", "r²SCAN+SOC single point with band energies, 2 runs (12 atoms, 2×2×2 k-mesh, bands at 2 k-points): 9 to 10 s each on 4 vCPUs (AMD EPYC).", "r²SCAN+SOC single point with band energies (96 atoms, 1 k-point, bands at 1 k-point): 53 s on 16 vCPUs (AMD EPYC).", "HSE06 single point with unfolded bands (96 atoms, 1 k-point, bands at 2 k-points): 15 min on 16 vCPUs (AMD EPYC).", "Together these used 5.1 vCPU-hours.", "Its runs, timed or not, include those on its pure end members."]}}